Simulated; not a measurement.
{"formula": "Bi2Sn2S5", "space_group": "P-3m1", "property": "lattice thermal conductivity", "of": {"temperature_K": 300}, "method": {"name": "harmonic phonons by finite displacements in r²SCAN+rVV10", "program": "Our DFT code for the forces and phonopy 4.13 for the interpolation, with our own scripts for the force constants and sums", "known_error": "In our tests of r²SCAN, 11 of 136 crystals with a measured structure had an imaginary mode, and in 7 crystals whose lowest mode was at 20i to 73i cm⁻¹, VASP's lay within 9 cm⁻¹ of it."}, "notes": ["The vibrations are calculated without spin–orbit coupling, which can shift them with such heavy atoms.", "The remaining notes are on the crystal's structure and ground state.", "The ground state's two gaps alone don't show whether spin–orbit coupling has inverted the bands.", "Without spin–orbit coupling, the gap in r²SCAN+rVV10 of a compound of Pb, Bi or Po can be far wider than the real one, as it is in PbTe and Bi₂Te₃.", "With spin–orbit coupling a gap in r²SCAN+rVV10 is usually too narrow, unless the bands are inverted, so it needn't be nearer the real one than the gap without."], "caution": "Some of these results are doubtful; see the notes after them.", "structure": {"cell": {"a": 4.047, "c": 16.063}, "sites": [["Bi", "2c", 0, 0, 0.3269], ["Sn", "2d", "1/3", "2/3", 0.1063], ["S", "1a", 0, 0, 0], ["S", "2d", "1/3", "2/3", 0.4142], ["S", "2d", "1/3", "2/3", 0.79]], "relaxed_in": "r²SCAN+rVV10", "starting_structure": "a calculated one, made by putting other elements into a structure from the Materials Project or the Crystallography Open Database and relaxing it with the learned potential PET-OMat"}, "values": {"conductivity_W_per_m_K": null}, "ground_state": {"method": "r²SCAN+rVV10", "program": "our DFT code", "energy_above_hull_meV_per_atom": 58, "magnetic_order": "none"}, "notes_on_the_results": {"notes": ["No conductivity was calculated, since the Boltzmann equation needs every phonon to be real.", "There are imaginary modes at 2 of the 4 wavevectors that were calculated. The lowest calculated mode is 47i cm⁻¹ at L. It has 50% of its kinetic energy on Sn and 44% on S. S moves furthest. So the crystal would distort at 0 K, unless zero-point motion prevents it. Heat can make such a structure stable, which harmonic phonons can't show."]}, "run_times": {"this_property": ["Our DFT code, r²SCAN+rVV10 single point (9 atoms, 288 k-points): 12 s on 4 vCPUs (AMD EPYC).", "Our DFT code, r²SCAN+rVV10 single point, 36 runs: from 15 s (9 atoms, 288 k-points) to 37 s (18 atoms, 144 k-points) on 16 vCPUs (AMD EPYC), summing to 16 min.", "Our DFT code, r²SCAN DFPT permittivity and Born charges with their ground state (9 atoms, 225 k-points, 1,152-point k-mesh for the density and further k-points of its own for the field's response): 2.9 min on 4 vCPUs (Intel Xeon 6975P-C).", "phonopy, phonon spectrum and thermal properties from given force constants (9 atoms): 2 s on 4 vCPUs (AMD EPYC).", "phonopy, phonon density of states from given force constants (9 atoms): 2 s on 4 vCPUs (AMD EPYC).", "Together these used 4.4 vCPU-hours."]}}